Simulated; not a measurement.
{"formula": "BiSiF7", "space_group": "P2_1", "property": "spin–orbit splittings at the band edges", "method": {"name": "r²SCAN with spin–orbit coupling", "program": "dft", "known_error": "In our tests on 11 semiconductors with no atom heavier than tellurium, r²SCAN's split-off energies were typically 5% under the measured ones (in Carrier and Wei, arXiv:cond-mat/0403409), while its gaps are usually too narrow, and its spin splittings have had only one test against measurement (Sakano et al., arXiv:1205.3005)."}, "notes": ["The bands, and so the gap, were made self-consistent with spin–orbit coupling, with no atom moved.", "Coordinates of k are in the reciprocal axes of the conventional cell.", "The remaining notes are on the crystal's structure and ground state.", "Without spin–orbit coupling, the gap in r²SCAN of a compound of Pb, Bi or Po can be far wider than the real one, as it is in PbTe and Bi₂Te₃.", "With spin–orbit coupling a gap in r²SCAN is usually too narrow, so it needn't be nearer the real one than the gap without."], "structure": {"cell": {"a": 5.915, "b": 5.185, "c": 7.864, "beta": 100.4}, "sites": [["Bi", "2a", 0.1689, 0, 0.1841], ["Si", "2a", 0.2996, 0.0233, 0.7174], ["F", "2a", 0.0681, 0.8357, 0.7176], ["F", "2a", 0.1031, 0.6301, 0.0387], ["F", "2a", 0.127, 0.2921, 0.7105], ["F", "2a", 0.2535, 0.0156, 0.5013], ["F", "2a", 0.3488, 0.0452, 0.9386], ["F", "2a", 0.4739, 0.7227, 0.2852], ["F", "2a", 0.4752, 0.7674, 0.732]], "relaxed_in": "r²SCAN", "starting_structure": "a guess, made by putting other elements into another crystal's structure, and relaxing or resizing it with learned potentials"}, "values": {"r²SCAN_gap_without_the_coupling_eV": 6.17, "r²SCAN_gap_with_the_coupling_eV": 5.03, "valence_top_at": "near k = (0.17, 0, −0.12)", "conduction_bottom_at": "near k = (0.12, 0, 0.25)", "valence_spin_splitting_meV": 7, "conduction_spin_splitting_meV": 100}, "ground_state": {"method": "r²SCAN", "program": "dft", "energy_above_hull_meV_per_atom": 0, "magnetic_order": "none"}, "notes_on_the_results": {"notes": ["Without the coupling, neither edge is a threefold level that lies clear of the other bands, so no split-off energy is given.", "Spins at the valence edge: the band's two branches lie 6.9 meV apart. The edge lies 0.190 Å⁻¹ from Γ, where time reversal makes them meet, and 8.3 meV higher than the band there. That is more than the splitting, so the edge has been moved by something else, and no linear coefficient describes it.", "Spins at the conduction edge: the band's two branches lie 100 meV apart, with their spins along [1 0 −3]. The edge is a valley away from the k-points at which time reversal makes them meet, so it has no linear coefficient. Of such points the band comes nearest to the edge at the zone-boundary point k = (0, 0, 0.5), 34 meV higher, near which its branches part by 2αk, with α of 0.33 eV Å along [2 0 −1] and 0.08 across it."]}, "run_times": {"this_property": ["r²SCAN+SOC single point with band energies (18 atoms, 48 k-points, with a search for the band edges over many further k-points): 69 s on 16 vCPUs (AMD EPYC)."]}}